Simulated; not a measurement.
{"formula": "BaAg4", "space_group": "Fmmm", "property": "optical response and colour of a metal", "method": {"name": "r²SCAN", "program": "dft", "known_error": "In our tests on 21 metals, its reflectance near 633 nm missed the measured one by 4 percentage points in the median, but by 19 to 28 in copper, TiN and AuAl₂, and in an earlier test by 38 in VN."}, "notes": ["The spectrum is that of independent particles, without local fields or spin–orbit coupling. The free electrons' damping isn't calculated, but taken as 0.1 eV. The transitions between bands are smeared by 0.1 eV, and their lifetimes, which would smooth peaks and dips, are left out.", "A reflectance is a flat surface's at normal incidence, and the colour is that of its mirror reflection in daylight. They and ε are means over polarisations. The film is free-standing and has that mean ε, and the sunlight is AM1.5G. The sphere is far smaller than the wavelength, and a value for a range is a mean over photon energy. The dip is the lowest clear local minimum from 390 to 750 nm, and its place is only rough.", "r²SCAN puts the filled d bands of Ag too high, so any transitions from them begin too low, in a true metal by some tenths of an eV.", "The lowest plasmon is taken as the first energy at which ε₁ rises through zero with an ε₂ under 2, or under 5 if that zero is sharp. The strongest peak of energy loss can lie far higher."], "caution": "The crystal's structure or ground state is in some doubt; see the notes after the results.", "structure": {"cell": {"a": 6.662, "b": 6.685, "c": 11.208}, "sites": [["Ba", "4a", 0, 0, 0], ["Ag", "8f", 0.25, 0.25, 0.25], ["Ag", "8i", 0, 0, 0.3791]], "relaxed_in": "r²SCAN", "starting_structure": "a calculated one from the Alexandria database"}, "values": {"unscreened_plasma_energy_of_free_electrons_eV": 4.14, "least_unscreened_plasma_energy_over_polarisations_eV": 2.88, "polarisation_of_plasmon_and_onset": "along a", "lowest_plasmon_eV": 7.35, "interband_onset_eV": null, "reflectance_percent": {"450 nm": 66, "550 nm": 66, "633 nm": 58, "650 nm": 60}, "permittivity_at_633_nm": {"ε1": -5.9, "ε2": 13}, "dip_in_reflectance": {"wavelength_nm": 630, "reflectance_percent": 58}, "interband_ε2": {"0.5 eV": 46, "0.75 eV": 47, "1 eV": 40, "1.25 eV": 26, "1.5 eV": 19, "2 eV": 13, "3 eV": 3.5, "5 eV": 4.3}, "plasmonic_quality_−ε1/ε2_at_633_nm": 0.46, "colour_CIELAB": {"L*": 84, "a*": -3, "b*": -1, "C*": 4}, "sunlight_absorbed_by_an_opaque_piece_percent": 33, "daylight_through_a_10_nm_film_percent": 33, "width_of_hyperbolic_range_eV": 0.0, "absorption_of_a_small_sphere_in_water_um2_per_um3": {"400 to 700 nm": 34, "700 to 1350 nm": 5.3}, "mean_interband_ε2_from_800_to_2500_nm": 36}, "ground_state": {"method": "r²SCAN", "program": "dft", "energy_above_hull_meV_per_atom": 34, "magnetic_order": "none"}, "notes_on_the_results": {"notes": ["The free electrons' plasma energy is 4.14 eV (4.7 along a, 4.6 along b and 2.9 along c). The plasmon is given for light polarised along a, where the crystal conducts best. That polarisation's ε₁ first rises through zero at 3.97 eV, but with an ε₂ of 2.8 that is too damped to count as a plasmon. With such a loss a zero counts only if its width is under a fifth of its energy, and this one's width is 1.74 eV. The lowest zero that is sharp, or has little loss, is the plasmon at 7.35 eV. By axis, the lowest plasmons are: 7.35 eV (a zero at 3.97 eV is too damped) along a, 7.36 eV (a zero at 3.96 eV is too damped) along b and 7.62 eV (a zero at 0.30 eV is too damped) along c.", "Up to 8 eV, the mean ε₂ of the transitions between bands has a local peak of 5.0 at 5.3 eV. For light polarised along a, the ε₂ of the transitions between bands is already over 1 at 0.3 eV, the lowest energy that is looked at, so no onset is given. A clear window, in which it stays under 1 just above the plasmon, is looked for only where the plasmon lies under 5 eV.", "At 633 nm, by axis, ε is −3.8 + 14i along a, −4.1 + 14i along b and −9.9 + 11i along c. Depending on the polarisation, it reflects 54% along a, 54% along b and 67% along c, a contrast of 13 points.", "Between 0.5 and 5 eV, a small sphere of it in water absorbs with its most prominent peak at 3.36 eV, where its cross-section for each volume is 123 μm² per μm³ and ε is −3.0 + 2.5i for the polarisation that absorbs most. The sphere's plasmon needs ε₁ near −3.5 and a small ε₂.", "From 0.3 eV, the lowest energy that is looked at, to 0.78 eV, ε₁ is negative for one polarisation and positive for another, and that is the widest of several such stretches. But to count as hyperbolic it has to be larger in size than ε₂ in both, and no such range is 0.05 eV wide. Within that stretch it comes nearest at 0.46 eV, where ε is −67 + 56i along a, −66 + 57i along b and 15 + 77i along c.", "The remaining notes are on the crystal's structure and ground state.", "The crystal's relaxation moved far from the starting structure.", "The crystal's structure is within 0.1 Å of space group I4/mmm.", "The crystal's relaxation began in space group C2/m with 5 atoms in the primitive cell, and ended within 0.03 Å of the higher symmetry of space group Fmmm."]}, "run_times": {"this_property": ["r²SCAN single point with independent-particle optics (5 atoms, 512 k-points, 85 bands, k·p interpolation between the k-points): 1.7 min on 4 vCPUs (AMD EPYC)."]}}